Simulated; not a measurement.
{"formula": "SrAl2O4", "space_group": "P6_3", "property": "point defect", "of": {"defect": "interstitial O"}, "method": {"name": "DD-RSH-CAM supercell at one k-point, with the atoms held where r²SCAN left them after a search in PBEsol, and corrected for its size", "program": "VASP 6.6.1, with our DFT code for the band gap and the permittivities, and pydefect 0.10.1 for the correction"}, "notes": ["Charges from 0 to −2 were calculated, in a supercell of 126 atoms whose images lie 12.2 Å apart. There, at one mean-value k-point, away from Γ, VASP relaxed nine defect structures with PBEsol, and then, with r²SCAN, the best at each charge that the defect held. A relaxation stops, often at its first step in the second functional, once it is predicted to gain under 4 meV more in the first or 8 meV in the second, and that gain is counted. One that runs out of steps may have up to 50 meV left. The size correction (after Kumagai and Oba) uses a static permittivity of 10.0 to 10.1 by axis.", "Each charge's spin was chosen at a k-point that splits degenerate levels, and in PBEsol unless another came close there, so a higher one may be the true one. Only its likeliest places were calculated, so a lower one may have been missed. Only the nearest neighbours are listed, so longer bonds may be left out.", "In our tests on nine oxides of Zn, Cd or main-group metals, DD-RSH-CAM's gap was always wider than the measured one, by 0.7 eV on average. So this gap may be too wide, and levels may lie nearer one edge or both than is given.", "The remaining notes are on the crystal's structure and ground state.", "A real form can lie above another if it is made at high pressure or temperature. DFT can also misrank two forms, as r²SCAN puts rutile above anatase, and hcp Co above bcc.", "The gap in r²SCAN is typically 20 to 30% too narrow, by our tests."], "caution": "Some of these results are doubtful; see the notes after them.", "values": {"host_band_gap_eV": 8.18, "stable_charges": [0, -1, -2], "further_charges_may_be_stable": true, "transition_levels": [{"charges": "0/-1", "above_valence_band_eV": 4.15, "below_conduction_band_eV": 4.04}, {"charges": "-1/-2", "above_valence_band_eV": 4.81, "below_conduction_band_eV": 3.37}]}, "structure": {"cell": {"a": 8.905, "c": 8.401}, "sites": [["Sr", "2a", 0, 0, 0], ["Sr", "2b", "1/3", "2/3", 0.0163], ["Sr", "2b", "1/3", "2/3", 0.478], ["Al", "6c", 0.016, 0.3391, 0.3122], ["Al", "6c", 0.0201, 0.3364, 0.7045], ["O", "6c", 0.0935, 0.5514, 0.2397], ["O", "6c", 0.0948, 0.3677, 0.5079], ["O", "6c", 0.1113, 0.231, 0.2202], ["O", "6c", 0.2081, 0.418, 0.8214]], "relaxed_in": "r²SCAN", "starting_structure": "a calculated one from the Materials Project"}, "ground_state": {"method": "r²SCAN", "program": "our DFT code", "energy_above_hull_meV_per_atom": 7, "magnetic_order": "none"}, "notes_on_the_results": {"notes": ["VASP then ran DD-RSH-CAM on three of the defect's structures and on the perfect cell, with the atoms held. Those are the states that were stable in r²SCAN or might become so, and the hybrid hasn't tested any other charge. The valence-band top is the perfect cell's highest level, moved by r²SCAN's step from its k-point to the true top, and the gap of 8.2 eV is DD-RSH-CAM's by our DFT code. DD-RSH-CAM's share of exact exchange falls from 100% at short range to 36% at long range, which is the inverse of the crystal's electronic permittivity, and is half way between at 0.4 Å.", "As the Fermi level rises through the gap, the defect's charge goes from 0 to −1, then −2. (0/−1) lies 4.15 eV above the valence-band top and 4.04 eV below the conduction-band bottom. (−1/−2) lies 4.81 eV above the valence-band top and 3.37 eV below the conduction-band bottom. No positive state was found to be stable in the gap.", "Counting from the valence-band top, the study from r²SCAN's energies, in HSE06's gap of 5.8 eV, has (0/−1) at 2.51 eV; (−1/−2) at 2.99 eV. That puts (0/−1) 3.33 eV and (−1/−2) 2.84 eV below HSE06's conduction-band bottom.", "At a charge of −2, it has 2 Al at 1.82 to 1.89 Å and 2 Sr at 2.40 to 2.50 Å, and one O atom has moved 0.9 Å away from it. At a charge of −1, with one unpaired electron and 77% of the atoms' spin on one O, it has 1 Al at 1.86 Å, 1 O at 2.16 Å and 2 Sr at 2.62 Å, and one O atom has moved 0.8 Å away from it. At a charge of 0, it has 1 O at 1.55 Å and 1 Al at 1.87 Å.", "At a charge of 0, DD-RSH-CAM leaves a force of 2.0 eV/Å, net of any in the perfect cell, on an atom, so that state might gain up to some tenths of an eV by relaxing.", "No run was made at a positive charge, since the search stops where PBEsol shows no level of the defect's own for more holes, so such a state isn't ruled out.", "The remaining notes are on the crystal's structure and ground state.", "The crystal lies 7 meV per atom above another structure of this formula, a measured one (COD 2002284) in space group P2_1."], "on_the_method": {"known_error": "This sort of defect wasn't checked systematically, but donors' levels deeper than 0.1 eV were 0.4 eV from measured ones on average, and anion vacancies' 0.2 eV."}}, "run_times": {"this_property": ["Our DFT code, r²SCAN DFPT permittivity and Born charges with their ground state (42 atoms, 3×3×3 k-mesh, further k-points of its own for the field's response): 41 s on 16 vCPUs (AMD EPYC).", "Our DFT code, RPA@r²SCAN dielectric matrix at one q-point with its ground state (42 atoms, 1 k-point, 2,407 empty bands, 100 eV screening cutoff): 89 s on 16 vCPUs (AMD EPYC).", "Our DFT code, DD-RSH-CAM single point (42 atoms, 3×3×3 k-mesh): 4.0 min on 16 vCPUs (AMD EPYC).", "Our DFT code, r²SCAN single point (42 atoms, 3×3×3 k-mesh): 24 s on 4 vCPUs (AMD EPYC).", "Our DFT code, HSE06 single point (42 atoms, 3×3×3 k-mesh): 2.6 min on 16 vCPUs (AMD EPYC).", "Our DFT code, r²SCAN single point with band energies (42 atoms, 4×4×4 k-mesh, bands at 4 k-points): 15 s on 16 vCPUs (AMD EPYC).", "Our DFT code, r²SCAN DFPT Γ-point phonons, permittivity and Born charges with their ground state (42 atoms, 3×3×3 k-mesh, further k-points of its own for the field's response): 3.4 min on 16 vCPUs (AMD EPYC).", "pydefect, finite-size charge corrections, 8 runs: 2 to 3 s each on 4 vCPUs (AMD EPYC), summing to 19 s.", "Its runs, timed or not, include those on the perfect crystal, and the semilocal search for the defect's structures."]}}